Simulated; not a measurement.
{"formula": "YNi2In4", "space_group": "Pnma", "property": "Bader charges", "method": {"name": "r²SCAN, with Bader's analysis of the density", "program": "our DFT code", "known_error": "In our tests on over 100 crystals, our DFT code's and VASP's mean charges of an element differed by 0.01 e in the median, and by about 0.3 e at most, in perchlorates, where our DFT code's match a calculation with all the electrons."}, "notes": ["Sites are numbered by element in the order of the structure's list, and are given only where an element's atoms differ by 0.05 e or more.", "A Bader charge is not an oxidation state: in a salt it's usually smaller, and in an alloy it also counts how the atoms share the space.", "Our own script averages the atoms' charges, and gives any maximum of the density on a bond between two like atoms of a non-metal or metalloid to those atoms.", "Electrons between the atoms, as in an electride, count as an atom's unless the density has a maximum there."], "structure": {"cell": {"a": 17.951, "b": 4.377, "c": 6.967}, "sites": [["Y", "4c", 0.1409, 0.25, 0.0282], ["Ni", "4c", 0.2174, 0.25, 0.5383], ["Ni", "4c", 0.459, 0.25, 0.7431], ["In", "4c", 0.0709, 0.25, 0.5042], ["In", "4c", 0.3045, 0.25, 0.2399], ["In", "4c", 0.3151, 0.25, 0.8274], ["In", "4c", 0.4682, 0.25, 0.3524]], "relaxed_in": "r²SCAN", "starting_structure": "a calculated one from the Alexandria database"}, "values": {"mean_charges_e": {"Y": 1.59, "Ni": -0.7, "In": -0.05}, "charges_of_unlike_sites_e": {"In1": 0.25, "In2": -0.2, "In3": -0.09, "In4": -0.15}, "mean_basin_volumes_Å3": {"Y": 16.4, "Ni": 16.9, "In": 21.7}}, "ground_state": {"method": "r²SCAN", "program": "our DFT code", "energy_above_hull_meV_per_atom": 32, "magnetic_order": "none"}, "run_times": {"this_property": ["Our DFT code, r²SCAN single point with Bader charges (28 atoms, 160 k-points): 74 s on 16 vCPUs (Intel Xeon)."]}}